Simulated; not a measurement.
{"material": "amorphous SiO₂/largely crystalline HfO₂ with an oxide layer of 50% In and 50% Sc", "family": "dipole layers between amorphous silica and largely crystalline hafnia", "design": {"dopant": "In", "codopant": "Sc", "share": 50}, "added_cations_1e14_per_cm2": {"In": 3.63, "Sc": 3.63}, "method": "Learned potentials made this structure. NEP89 quenched the two films, and PET-MAD relaxed them, and then, with every mass set to 25 u, melted the middle of the stack at 5000 K, held it at 3200 K for 4.5 ps, cooled it to 1400 K in 9 ps and then to 100 K, and relaxed it. r²SCAN at 500 eV (PAW, Γ point, dipole correction) then relaxed it for up to 12 steps, towards 0.12 eV/Å. Atoms tagged 0 stayed where the potentials put them, and those tagged 2 moved as one body. The undoped stacks' and crystalline oxides' values were calculated beforehand in the DFT code, with the same PAW files. A threshold shift is the vacuum step of a blank, which is the same stack with a layer of HfO₂, less this stack's.", "check_against_measurements": "This method missed its check: for six elements, differences between mean shifts were 0.32 V off, where 0.25 was allowed and predicting no change gives 0.44. That supports a large change's direction, and not its size. The other quantities are unchecked. No measured shift was compared for In. Measured with Sc alone, in other stacks: −0.05 V for a whole film of its oxide, with fixed charge taken out (Adachi et al., ECS Transactions 11(4), 157, 2007).", "limits": "There is no silicon channel, gate metal or fixed charge, and the layer was put at the interface by hand. The potentials have no explicit long-range electrostatics. PET-MAD's energies favour large dipoles more than r²SCAN's do, so it probably exaggerates differences between layers. The slab's free faces can set its gap. The melt's height is fixed by an assumed volume for each oxide, which the added thickness mostly repeats.", "note": "This is one small glass. Its step scatters from glass to glass by 0.6 to 1.2 V, depending on the layer, so only the mean of many is a prediction. A state's shares are as the DFT code divides it among the atoms, and another division would give other shares.", "zero_of_the_shifts": "The blank only adds HfO₂ to HfO₂, which should shift nothing, yet its vacuum step lies 0.26 ± 0.05 V from that of the stack with no layer, for an unknown cause. So the zero of these shifts is unsure by about that much, and those from the blank were mostly more negative than the measured ones. This layer's mean shift is negative from the blank and positive from the stack with no layer, so the calculation doesn't show which way it moves a threshold.", "threshold_shift_of_all_cells_V": {"mean": -0.08, "standard_error": 0.066, "cells": 127, "mean_from_the_stack_with_no_layer": 0.192}, "r2SCAN": {"vacuum_step_hafnia_less_silica_eV": -2.191, "slab_gap_eV": 3.472, "highest_filled_state_shares": {"O": 0.95, "Si": 0.02, "Hf": 0.0, "In": 0.01, "Sc": 0.02}, "lowest_empty_state_shares": {"O": 0.49, "Si": 0.02, "Hf": 0.06, "In": 0.38, "Sc": 0.04}, "threshold_shift_V": 0.192, "largest_force_left_eV_per_angstrom": 0.082, "dopants": {"In": {"effective_coordination_number": 4.78, "oxygen_bond_angstrom": 2.121, "share_of_its_oxygens_on_Si": 0.11, "share_of_its_oxygens_on_Hf": 0.84}, "Sc": {"effective_coordination_number": 4.53, "oxygen_bond_angstrom": 2.063, "share_of_its_oxygens_on_Si": 0.4, "share_of_its_oxygens_on_Hf": 0.6}}, "Si_O_Si_bridges": 43, "oxygens_on_one_Si": 10, "O_O_bonds": 0}, "HSE06_on_that_structure": {"vacuum_step_hafnia_less_silica_eV": -2.299, "slab_gap_eV": 4.588}, "structure_from_the_learned_potentials": {"cell_angstrom": [10.5, 10.5, 29.0], "elements": "O O O O Si O O Si O O O Si O O Si O O Si O O O O O O O O O O Si O Si O Si O O Si O Si O O O O Si O Si O O Si O O Si Si Si O O Si O O O O O Si Si O Si Si O Si Si Si O O O O O O O O O O O Hf Hf O Hf Hf O O O O O O O O O O O O O Hf O Hf O Hf O O O Hf O O O O Hf O O O O O Hf O Hf O Hf Hf Hf Hf Hf Hf Hf Hf O O O Hf Hf O O Hf O O O Hf O Hf In O Sc O O Sc O O O Sc O In In O O O O O In Sc", "tags": "10111101010011110011001101001001100010001001010101010111000000010100100111211111222121211122212122222212121112221111221211211111212212222222111211111111111111111111", "positions_angstrom": [[1.093, 2.041, 9.926], [8.316, 8.392, 5.587], [7.262, 2.432, 14.771], [1.744, 0.246, 12.534], [0.631, 3.416, 13.413], [4.373, 4.201, 12.161], [6.318, 6.711, 5.408], [7.826, 3.997, 14.503], [1.421, 1.264, 5.662], [6.69, 0.609, 10.427], [6.534, 1.057, 6.087], [5.37, 5.598, 6.1], [4.842, 9.252, 10.419], [4.444, 5.102, 9.696], [9.192, 8.581, 12.733], [0.32, 3.417, 11.832], [9.181, 1.003, 5.729], [1.27, 0.757, 8.959], [8.16, 9.834, 12.439], [9.271, 1.163, 10.927], [0.269, 9.429, 5.863], [5.67, 9.144, 5.895], [8.425, 7.148, 12.567], [3.323, 7.429, 9.287], [2.613, 5.385, 7.703], [6.65, 5.391, 11.35], [7.86, 4.992, 8.265], [8.038, 2.604, 7.445], [5.02, 5.345, 11.221], [3.978, 0.631, 5.863], [2.709, 4.539, 6.319], [9.1, 5.792, 10.529], [3.837, 8.032, 10.726], [3.137, 3.019, 6.616], [5.168, 0.045, 8.161], [8.206, 8.943, 8.487], [1.314, 9.981, 9.925], [0.126, 0.5, 6.246], [1.202, 4.577, 5.727], [2.591, 0.856, 8.033], [2.176, 2.881, 13.711], [9.595, 8.329, 7.909], [6.825, 8.054, 6.17], [4.55, 6.862, 11.594], [2.78, 1.459, 6.532], [4.218, 1.356, 10.386], [8.992, 4.563, 5.925], [8.147, 5.7, 11.89], [10.44, 6.802, 5.935], [3.657, 0.482, 15.915], [10.389, 5.257, 6.408], [1.376, 9.546, 11.503], [3.793, 6.082, 8.544], [10.488, 8.76, 11.769], [9.355, 3.439, 9.689], [8.091, 0.009, 10.959], [3.939, 5.173, 5.431], [8.042, 10.459, 7.922], [7.034, 8.044, 7.799], [0.086, 0.824, 7.858], [4.993, 6.322, 7.501], [9.786, 8.22, 6.293], [7.77, 4.099, 6.915], [8.314, 9.14, 10.06], [9.235, 4.966, 9.134], [5.196, 0.225, 9.811], [6.305, 4.276, 6.257], [5.329, 0.082, 6.538], [10.197, 2.486, 10.639], [7.97, 1.132, 6.81], [10.423, 5.112, 8.042], [2.575, 8.468, 11.613], [1.18, 7.295, 15.932], [7.156, 5.31, 17.794], [5.642, 7.13, 23.537], [1.843, 3.696, 19.482], [4.222, 8.751, 17.848], [7.006, 3.686, 19.734], [6.894, 7.464, 19.044], [1.96, 4.888, 16.814], [8.404, 1.878, 21.775], [1.684, 8.875, 23.164], [4.271, 0.127, 22.064], [4.636, 1.921, 17.876], [9.518, 3.628, 22.064], [8.635, 6.974, 18.186], [5.682, 5.373, 21.581], [0.769, 4.855, 14.203], [6.685, 5.103, 14.692], [4.396, 0.17, 19.832], [8.084, 7.124, 23.59], [2.832, 0.126, 23.588], [3.155, 5.377, 21.776], [1.715, 9.215, 17.444], [0.391, 7.128, 23.536], [1.79, 0.124, 19.557], [5.642, 3.626, 23.539], [0.434, 8.874, 21.579], [2.832, 3.626, 23.592], [1.684, 5.376, 23.164], [8.083, 0.126, 23.588], [6.936, 8.875, 23.165], [9.712, 3.458, 19.908], [1.684, 1.874, 23.164], [4.57, 7.072, 20.052], [0.432, 5.377, 21.577], [9.811, 0.222, 19.885], [10.387, 8.97, 16.016], [4.506, 3.657, 19.818], [3.155, 1.877, 21.775], [8.406, 8.875, 21.775], [8.404, 5.377, 21.774], [3.215, 0.201, 17.938], [0.606, 0.4, 15.508], [4.225, 3.676, 15.912], [9.777, 7.139, 19.925], [8.083, 3.628, 23.591], [5.682, 1.868, 21.582], [8.453, 3.648, 18.301], [0.432, 1.867, 21.58], [3.285, 3.571, 18.022], [9.904, 2.095, 17.686], [6.935, 1.874, 23.166], [0.686, 8.924, 19.418], [5.458, 8.837, 19.477], [2.779, 7.312, 17.191], [0.696, 1.922, 19.379], [5.759, 5.426, 19.483], [4.269, 3.627, 22.068], [5.909, 1.879, 19.421], [2.832, 7.126, 23.589], [5.683, 8.874, 21.581], [6.791, 10.418, 19.348], [9.521, 0.127, 22.062], [6.935, 5.376, 23.166], [3.155, 8.876, 21.774], [0.392, 3.628, 23.533], [4.27, 7.128, 22.065], [5.642, 0.127, 23.537], [0.391, 0.126, 23.536], [10.101, 2.346, 14.0], [9.447, 1.64, 15.708], [4.29, 1.37, 13.517], [9.52, 7.127, 22.062], [0.747, 5.419, 19.541], [4.356, 5.511, 17.993], [10.434, 5.612, 15.979], [9.775, 8.72, 14.207], [9.834, 5.278, 17.974], [2.783, 4.817, 14.97], [7.335, 2.01, 17.865], [8.466, 4.505, 13.037], [9.653, 8.841, 18.048], [2.334, 0.841, 14.346], [9.09, 7.125, 16.266], [5.207, 1.885, 15.292], [8.472, 0.195, 18.273], [8.947, 3.966, 15.77], [8.649, 10.389, 16.211], [3.826, 6.492, 15.549], [1.786, 7.145, 18.992], [2.078, 1.914, 17.786], [5.532, 5.458, 16.235], [3.653, 2.348, 11.972]]}, "structure_after_r2SCAN": {"cell_angstrom": [10.5, 10.5, 29.0], "elements": "O O O O Si O O Si O O O Si O O Si O O Si O O O O O O O O O O Si O Si O Si O O Si O Si O O O O Si O Si O O Si O O Si Si Si O O Si O O O O O Si Si O Si Si O Si Si Si O O O O O O O O O O O Hf Hf O Hf Hf O O O O O O O O O O O O O Hf O Hf O Hf O O O Hf O O O O Hf O O O O O Hf O Hf O Hf Hf Hf Hf Hf Hf Hf Hf O O O Hf Hf O O Hf O O O Hf O Hf In O Sc O O Sc O O O Sc O In In O O O O O In Sc", "tags": "10111101010011110011001101001001100010001001010101010111000000010100100111211111222121211122212122222212121112221111221211211111212212222222111211111111111111111111", "positions_angstrom": [[1.09, 2.015, 9.963], [8.316, 8.392, 5.587], [7.0, 2.475, 14.582], [1.509, 0.184, 12.455], [0.398, 3.49, 13.303], [4.187, 4.293, 12.173], [6.318, 6.711, 5.408], [7.575, 4.031, 14.368], [1.421, 1.264, 5.662], [6.606, 0.658, 10.422], [6.534, 1.057, 6.087], [5.37, 5.598, 6.1], [4.702, 9.354, 10.456], [4.37, 5.092, 9.708], [9.074, 8.575, 12.594], [0.202, 3.482, 11.72], [9.181, 1.003, 5.729], [1.27, 0.757, 8.959], [8.086, 9.879, 12.402], [9.213, 1.16, 10.86], [0.269, 9.429, 5.863], [5.67, 9.144, 5.895], [8.236, 7.182, 12.474], [3.33, 7.449, 9.258], [2.613, 5.385, 7.703], [6.546, 5.355, 11.293], [7.86, 4.992, 8.265], [8.038, 2.604, 7.445], [4.921, 5.382, 11.222], [3.978, 0.631, 5.863], [2.709, 4.539, 6.319], [9.049, 5.774, 10.526], [3.77, 8.068, 10.707], [3.137, 3.019, 6.616], [5.168, 0.045, 8.161], [8.206, 8.943, 8.487], [1.289, 9.941, 9.861], [0.126, 0.5, 6.246], [1.202, 4.577, 5.727], [2.591, 0.856, 8.033], [1.929, 2.95, 13.63], [9.595, 8.329, 7.909], [6.825, 8.054, 6.17], [4.53, 6.924, 11.569], [2.78, 1.459, 6.532], [4.15, 1.456, 10.304], [8.992, 4.563, 5.925], [8.027, 5.715, 11.822], [10.44, 6.802, 5.935], [3.378, 0.539, 15.746], [10.389, 5.257, 6.408], [1.25, 9.468, 11.421], [3.793, 6.082, 8.544], [10.353, 8.673, 11.597], [9.337, 3.415, 9.598], [8.004, 0.043, 10.919], [3.939, 5.173, 5.431], [8.042, 10.459, 7.922], [7.034, 8.044, 7.799], [0.086, 0.824, 7.858], [4.993, 6.322, 7.501], [9.786, 8.22, 6.293], [7.77, 4.099, 6.915], [8.212, 9.149, 10.059], [9.235, 4.966, 9.134], [5.122, 0.284, 9.792], [6.305, 4.276, 6.257], [5.329, 0.082, 6.538], [10.142, 2.471, 10.571], [7.97, 1.132, 6.81], [10.423, 5.112, 8.042], [2.462, 8.409, 11.582], [0.897, 7.338, 15.824], [6.84, 5.406, 17.566], [5.289, 7.229, 23.313], [1.511, 3.784, 19.268], [3.929, 8.848, 17.629], [6.672, 3.79, 19.491], [6.558, 7.554, 18.82], [1.665, 4.932, 16.606], [8.052, 1.977, 21.551], [1.332, 8.974, 22.939], [3.918, 0.226, 21.84], [4.327, 2.018, 17.658], [9.165, 3.727, 21.84], [8.311, 7.066, 17.968], [5.33, 5.472, 21.357], [0.515, 4.944, 14.043], [6.428, 5.134, 14.496], [4.061, 0.265, 19.614], [7.731, 7.223, 23.365], [2.479, 0.225, 23.364], [2.803, 5.476, 21.552], [1.419, 9.298, 17.266], [0.038, 7.227, 23.311], [1.452, 0.217, 19.366], [5.289, 3.725, 23.315], [0.081, 8.973, 21.354], [2.48, 3.725, 23.367], [1.331, 5.475, 22.939], [7.73, 0.224, 23.363], [6.584, 8.974, 22.94], [9.375, 3.55, 19.684], [1.332, 1.973, 22.939], [4.234, 7.172, 19.828], [0.08, 5.476, 21.353], [9.466, 0.311, 19.677], [10.143, 9.048, 15.862], [4.169, 3.761, 19.596], [2.802, 1.976, 21.551], [8.054, 8.974, 21.55], [8.051, 5.476, 21.549], [2.896, 0.285, 17.745], [0.337, 0.476, 15.369], [3.961, 3.767, 15.716], [9.433, 7.229, 19.717], [7.73, 3.727, 23.367], [5.33, 1.967, 21.357], [8.133, 3.735, 18.061], [0.079, 1.966, 21.355], [2.955, 3.657, 17.803], [9.589, 2.149, 17.496], [6.582, 1.973, 22.941], [0.369, 9.016, 19.223], [5.144, 8.928, 19.258], [2.515, 7.379, 17.03], [0.369, 2.013, 19.171], [5.42, 5.529, 19.256], [3.917, 3.726, 21.843], [5.588, 1.98, 19.201], [2.48, 7.225, 23.365], [5.33, 8.973, 21.357], [6.462, 10.514, 19.134], [9.168, 0.226, 21.838], [6.582, 5.475, 22.941], [2.802, 8.975, 21.55], [0.039, 3.727, 23.309], [3.917, 7.227, 21.84], [5.29, 0.226, 23.313], [0.038, 0.225, 23.311], [9.852, 2.423, 13.853], [9.168, 1.675, 15.523], [4.029, 1.454, 13.363], [9.168, 7.226, 21.838], [0.428, 5.51, 19.328], [4.028, 5.623, 17.771], [10.153, 5.701, 15.793], [9.733, 8.692, 14.033], [9.522, 5.378, 17.774], [2.524, 4.899, 14.763], [7.02, 2.082, 17.651], [8.334, 4.54, 12.974], [9.343, 8.924, 17.865], [2.084, 0.907, 14.197], [8.791, 7.212, 16.065], [4.936, 1.95, 15.14], [8.145, 0.262, 18.049], [8.653, 4.001, 15.664], [8.362, 10.419, 15.988], [3.529, 6.587, 15.356], [1.474, 7.235, 18.817], [1.765, 1.997, 17.589], [5.244, 5.57, 15.999], [3.457, 2.452, 11.819]]}, "run_times": ["melt and quench of 2 cells with the learned potential PET-MAD, 64 runs (164 atoms): 2,557 to 7,213 s each on 4 vCPUs (AMD EPYC, Intel Xeon).", "r²SCAN relaxation, 128 runs (164 atoms): 101 to 719 s each on 16 vCPUs (AMD EPYC, Intel Xeon).", "HSE06 single point, 4 runs (164 atoms): 594 to 761 s each on 16 vCPUs (AMD EPYC, Intel Xeon)."]}